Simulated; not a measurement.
{"formula": "NaSrAs", "space_group": "Pnma", "property": "relaxed structure and formation energy", "method": {"name": "r²SCAN+rVV10", "program": "dft"}, "notes": ["A learned potential took the relaxation's first steps, and DFT finished it. No distortion of lower symmetry was looked for, except any that an order of spins or orbitals brings, so the crystal may be unstable against one.", "The hull is built from a list of measured and predicted phases of these elements, in the same method. Most of those were relaxed by a learned potential and then loosely by DFT, which in a few left the potential's cell as it was.", "The formation energy is relative to bcc Na, fcc Sr (ferromagnetic in r²SCAN+rVV10, unlike the real metal; the moments lower that metal by about 8 meV per Sr atom) and grey As.", "The gap in r²SCAN+rVV10 is typically 20 to 30% too narrow, by our tests."], "values": {"formation_energy_eV_per_atom": -1.066, "energy_above_hull_meV_per_atom": 8, "cohesive_energy_eV_per_atom": 3.11, "band_gap_eV": 1.59, "gap_is_direct": true, "least_direct_gap_eV": 1.59, "density_g_per_cm3": 3.83, "volume_Å3_per_atom": 26.78, "magnetic_order": "none", "dimensions_of_bonding": 3, "is_polar": false, "nearest_neighbours_Å": {"Na–As": 2.95, "Sr–As": 3.19}, "neighbours": {"Na": "4 As (2 at 2.95, 1 at 3.00 and 1 at 3.06 Å) [NaAs₄ tetrahedron, angles 97 to 116°]", "Sr": "5 As (1 at 3.19, 2 at 3.24 and 2 at 3.35 Å) [SrAs₅ square pyramid]", "As": "4 Na (2 at 2.95, 1 at 3.00 and 1 at 3.06 Å) and 5 Sr (1 at 3.19, 2 at 3.24 and 2 at 3.35 Å)"}, "shortest_distances_of_other_pairs_Å": {"Na–Na": 3.32, "Na–Sr": 3.5}, "lowest_mixture_of_other_formulas": [{"formula": "Sr3As2", "space_group": "Pnma", "share_of_atoms": 0.556, "formation_energy_eV_per_atom": -1.357, "structure_is_by_analogy": true}, {"formula": "Na3As", "space_group": "P6_3/mmc", "share_of_atoms": 0.444, "formation_energy_eV_per_atom": -0.544, "structure_is_from": "the Materials Project"}], "energy_above_that_mixture_meV_per_atom": -70}, "measured": ["Measured on NaSrAs (P-62m): volume 27.04 Å³/atom (diffraction)."], "structure": {"cell": {"a": 7.79, "b": 4.584, "c": 9.001}, "sites": [["Na", "4c", 0.1369, 0.25, 0.0614], ["Sr", "4c", 0.0353, 0.25, 0.6822], ["As", "4c", 0.2501, 0.25, 0.38]], "relaxed_in": "r²SCAN+rVV10", "before_relaxation": {"source": "a guess, made by putting other elements into another crystal's structure, and relaxing or resizing it with learned potentials", "space_group": "Pnma", "cell": {"a": 7.797, "b": 4.595, "c": 9.111}, "sites": [["Na", "4c", 0.1333, 0.25, 0.0593], ["Sr", "4c", 0.0395, 0.25, 0.6792], ["As", "4c", 0.248, 0.25, 0.3773]]}}, "notes_on_the_results": {"notes": ["Through its 4 As, Na shares edges with 2 Na and 6 Sr, and corners with 8 Na (Na–As–Na 102 to 128°) and 8 Sr. Through its 5 As, Sr shares edges with 6 Na and 6 Sr, and corners with 8 Na and 8 Sr (Sr–As–Sr 136 to 137°).", "The crystal lies 8 meV per atom above another structure of this formula, a measured one (COD 8104016) in space group P-62m. That structure has a formation energy of −1.074 eV per atom and 26.7 Å³ per atom, and is listed with 9 atoms in its primitive cell. On its own mesh of k-points, that structure's gap is 1.5 eV in r²SCAN+rVV10.", "The relaxed crystal is itself among the listed phases, one built by analogy with a form of LiSrAs.", "No moments survive from a start with parallel spins.", "The band gap is direct, at Γ."], "on_the_method": {"known_error": "On compounds with a large volume per atom in our tests, it missed measured formation enthalpies by 0.06 eV per atom and volumes by 1.7% on average. Its competing phases and elements may have used any of our builds. Put on one zero, their energies agreed within 0.13 meV per atom in nine of ten, but about one magnetic run in fifty ended in another state."}}, "run_times": {"relaxation_and_ground_state": ["The learned potential PET-MAD, first guess at the structure, which DFT may not use (12 atoms): 22 s on 4 vCPUs (AMD EPYC).", "r²SCAN+rVV10 single point, 2 runs (12 atoms): 22 s (45 k-points, spin-polarised) and 58 s (128 k-points) on 4 vCPUs (Intel Xeon).", "r²SCAN+rVV10 relaxation (12 atoms, 45 k-points, 5 steps): 12 s on 16 vCPUs (Intel Xeon).", "r²SCAN+rVV10 single point with band energies (12 atoms, 45 k-points, bands at 67 k-points): 14 s on 16 vCPUs (Intel Xeon).", "r²SCAN+rVV10 single point with band energies (12 atoms, 45 k-points, bands at 4 k-points): 20 s on 4 vCPUs (Intel Xeon).", "Together these used 15 vCPU-minutes."]}}